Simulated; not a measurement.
{"formula": "CsScGeS3", "space_group": "P2_1/m", "property": "effective masses", "method": {"name": "r²SCAN+rVV10 without spin–orbit coupling or phonons, as the bare bands' conductivity masses, averaged over each edge's carriers at 300 K", "program": "The DFT code and BoltzTraP2 26.3.1", "known_error": "In our tests against HSE06 with spin–orbit coupling, r²SCAN's mean masses were 8% off for the electrons of 12 semiconductors and 13% off for the holes of nine, which were mostly too light."}, "notes": ["A carrier's mass is the harmonic mean over directions.", "The distance to the next band is the least at one k-point, among the states within 0.1 eV of the edge.", "Coordinates of k are in the reciprocal axes of the conventional cell.", "The remaining notes are on the crystal's structure and ground state.", "The gap in r²SCAN+rVV10 is typically 20 to 30% too narrow, by our tests."], "structure": {"cell": {"a": 8.677, "b": 3.768, "c": 10.745, "beta": 113.79}, "sites": [["Cs", "2e", 0.2236, 0.25, 0.2671], ["Sc", "2e", 0.6257, 0.25, 0.1509], ["Ge", "2e", 0.1343, 0.25, 0.5626], ["S", "2e", 0.1431, 0.25, 0.779], ["S", "2e", 0.5929, 0.25, 0.9059], ["S", "2e", 0.6693, 0.25, 0.408]], "relaxed_in": "r²SCAN+rVV10", "starting_structure": "a calculated one from the Open Quantum Materials Database"}, "values": {"electron_mass_mₑ": 0.54, "electron_masses_by_direction_mₑ": {"along b": 0.2, "at 8° from c": 3.2, "at 8° from the normal to the bc plane": 6.2}, "electron_density_of_states_mass_mₑ": 1.2, "effective_density_of_conduction_states_at_300_K_per_cm3": 3.2e+19, "conduction_bottom_at": "Γ", "distance_to_the_next_conduction_band_eV": 0.18, "hole_mass_mₑ": 1.1, "hole_masses_by_direction_mₑ": {"along b": 0.59, "along [101]": 1.1, "at 12° from [10−1]": 44}, "hole_density_of_states_mass_mₑ": 3.0, "effective_density_of_valence_states_at_300_K_per_cm3": 1.3e+20, "valence_top_at": "near k = (0.04, 0.09, −0.03)", "distance_to_the_next_valence_band_eV": 0.89}, "ground_state": {"method": "r²SCAN+rVV10", "program": "dft", "energy_above_hull_meV_per_atom": 30, "magnetic_order": "none"}, "run_times": {"this_property": ["r²SCAN+rVV10 single point with band energies, 6 runs (12 atoms, 32 k-points): from 6 s (bands at 190 k-points) to 18 s (bands at 245 k-points) on 16 vCPUs, summing to 77 s.", "r²SCAN+rVV10 single point with band energies (12 atoms, 32 k-points, bands at 1 k-point): 8 s on 4 vCPUs (Intel Xeon).", "BoltzTraP2, band interpolation and Boltzmann transport (12 atoms, 3 bands, 709 irreducible k-points): 21 s on 4 vCPUs (AMD EPYC).", "Together these used 22 vCPU-minutes."]}}